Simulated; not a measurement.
{"formula": "MgBeSn2P4", "space_group": "I-4", "property": "point defect", "of": {"defect": "C on P's site"}, "method": {"name": "HSE06 supercell at one k-point, with the atoms held where r²SCAN left them after a search in PBEsol, and corrected for its size", "program": "VASP 6.6.1, with our DFT code for the band gap and the permittivities, and pydefect 0.10.1 for the correction", "known_error": "Only two deep acceptors' levels were checked, which were 0.06 and 0.13 eV deeper than measured; it binds localised holes less deeply than our study in r²SCAN, by up to 2 eV in the widest gaps."}, "notes": ["Charges from +1 to −1 were calculated, in a supercell of 48 atoms whose images lie 10.5 Å apart. There, at one mean-value k-point, away from Γ, VASP relaxed nine defect structures with PBEsol, and then, with r²SCAN, the best at each charge that the defect held. A relaxation stops, often at its first step in the second functional, once it is predicted to gain under 4 meV more in the first or 8 meV in the second, and that gain is counted. One that runs out of steps may have up to 50 meV left. The size correction (after Kumagai and Oba) uses a static permittivity of 11.4 to 11.7 by axis.", "Only the nearest neighbours are listed, so longer bonds may be left out.", "The remaining notes are on the crystal's structure and ground state.", "The gap in r²SCAN is typically 20 to 30% too narrow, by our tests."], "structure": {"cell": {"a": 5.613, "c": 11.34}, "sites": [["Mg", "2a", 0, 0, 0], ["Be", "2c", 0, 0.5, 0.25], ["Sn", "2b", 0, 0, 0.5], ["Sn", "2d", 0, 0.5, 0.75], ["P", "8g", 0.2251, 0.2739, 0.1346]], "relaxed_in": "r²SCAN", "starting_structure": "a calculated one from the Open Quantum Materials Database"}, "values": {"host_band_gap_eV": 1.88, "stable_charges": [0, -1], "further_charges_may_be_stable": true, "transition_levels": [{"charges": "0/-1", "above_valence_band_eV": 0.15, "below_conduction_band_eV": 1.72}]}, "ground_state": {"method": "r²SCAN", "program": "our DFT code", "energy_above_hull_meV_per_atom": 30, "magnetic_order": "none"}, "notes_on_the_results": {"notes": ["VASP then ran HSE06 on two of the defect's structures and on the perfect cell, with the atoms held. Those are the states that were stable in r²SCAN or might become so, and the hybrid hasn't tested any other charge. The valence-band top is the perfect cell's highest level, moved by r²SCAN's step from its k-point to the true top, and the gap of 1.9 eV is HSE06's by our DFT code. These values leave out spin–orbit coupling, which narrows the ground state's gap by 0.02 eV.", "As the Fermi level rises through the gap, the defect's charge goes from 0 to −1. (0/−1) lies 0.15 eV above the valence-band top and 1.72 eV below the conduction-band bottom. No positive state was found to be stable in the gap (but no starting structure put a second hole into the first one's distortion).", "Counting from the valence-band top, the study from r²SCAN's energies, in the same gap, has (0/−1) at 0.08 eV. That study's energy at a charge of 0 isn't plain r²SCAN's, whose self-interaction tends to spread a carrier. The trapped hole's energy is taken from its orbital, as calculated in the same structure without that carrier.", "At a charge of −1, it has 1 Be at 1.83 Å, 2 Sn at 2.18 Å and 1 Mg at 2.19 Å, where P had 1 Be at 2.22 Å, 1 Mg at 2.51 Å and 2 Sn at 2.51 to 2.54 Å. At a charge of 0, with one unpaired electron and 56% of the atoms' spin on one C, it has 1 Be at 1.94 Å, 2 Sn at 2.22 Å and 1 Mg at 2.38 Å, where P had 1 Be at 2.22 Å, 1 Mg at 2.51 Å and 2 Sn at 2.51 to 2.54 Å."]}, "run_times": {"this_property": ["Our DFT code, r²SCAN single point (8 atoms, 4×4×4 k-mesh): 4 s on 4 vCPUs (AMD EPYC).", "Our DFT code, HSE06 single point with band energies (8 atoms, 75 k-points, bands at 3 k-points): 85 s on 16 vCPUs (Intel Xeon).", "Our DFT code, r²SCAN single point with band energies (8 atoms, 5×5×5 k-mesh, bands at 4 k-points): 6 s on 4 vCPUs (Intel Xeon 6975P-C).", "Our DFT code, r²SCAN DFPT Γ-point phonons, permittivity and Born charges with their ground state (8 atoms, 75 k-points, further k-points of its own for the field's response): 62 s on 4 vCPUs (Intel Xeon Platinum 8488C).", "pydefect, finite-size charge corrections, 12 runs: 2 to 3 s each on 4 vCPUs (Intel Xeon), summing to 26 s.", "Its runs, timed or not, include those on the perfect crystal, and the semilocal search for the defect's structures."]}}